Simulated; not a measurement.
{"formula": "Sr2GaNbO6", "space_group": "I4/m", "property": "point defect", "of": {"defect": "Ti on Nb's site"}, "method": {"name": "HSE06 supercell at one k-point, with the atoms held where r²SCAN left them after a search in PBEsol, and corrected for its size", "program": "VASP 6.6.1, with our DFT code for the band gap and the permittivities, and pydefect 0.10.1 for the correction", "known_error": "Only two deep acceptors' levels were checked, which were 0.06 and 0.13 eV deeper than measured; it binds localised holes less deeply than our study in r²SCAN, by up to 2 eV in the widest gaps."}, "notes": ["Charges from +3 to −1 were calculated, in a supercell of 60 atoms whose images lie 9.6 Å apart. There, at one mean-value k-point, away from Γ, VASP relaxed 15 defect structures with PBEsol, and then, with r²SCAN, the best at each charge that the defect held. A relaxation stops, often at its first step in the second functional, once it is predicted to gain under 4 meV more in the first or 8 meV in the second, and that gain is counted. One that runs out of steps may have up to 50 meV left. The size correction (after Kumagai and Oba) uses a static permittivity of 28 to 31 by axis.", "VASP then ran HSE06 on five of the defect's structures and on the perfect cell, with the atoms held. Those are the states that were stable in r²SCAN or might become so, with any other spin that lay lowest in PBEsol but that neither of the two could hold, and the hybrid hasn't tested any other charge. The valence-band top is the perfect cell's highest level, moved by r²SCAN's step from its k-point to the true top, and the gap of 5.0 eV is HSE06's by our DFT code.", "This Ti has no valence electron left to give once the defect's charge is −1, so at +1 the further holes are on the host's atoms. Only the nearest neighbours are listed, so longer bonds may be left out.", "In such a compound of Nb, HSE06's gap may be too wide as well as too narrow, and the levels' depths err with it.", "The remaining notes are on the crystal's structure and ground state.", "In a wide-gap oxide of Ti, V, Nb, Ta, Mo or W, the gap in r²SCAN is typically 0 to 15% below the measured edge of absorption, by our tests."], "caution": "Some of these results are doubtful; see the notes after them.", "values": {"host_band_gap_eV": 4.96, "stable_charges": null, "transition_levels": [{"charges": "+1/-1", "above_valence_band_eV": null, "below_conduction_band_eV": null}]}, "structure": {"cell": {"a": 5.562, "c": 7.929}, "sites": [["Sr", "4d", 0, 0.5, 0.25], ["Ga", "2a", 0, 0, 0], ["Nb", "2b", 0, 0, 0.5], ["O", "4e", 0, 0, 0.2501], ["O", "8h", 0.2218, 0.2779, 0]], "relaxed_in": "r²SCAN", "starting_structure": "a calculated one from the Materials Cloud three-dimensional crystals database, as copied in the data set Massive Atomic Diversity"}, "ground_state": {"method": "r²SCAN", "program": "our DFT code", "energy_above_hull_meV_per_atom": 0, "magnetic_order": "none"}, "notes_on_the_results": {"notes": ["A charge of +2 isn't counted, since its last carriers may belong to the host, and stay near the defect only in so small a cell. But it may be a real state of the defect.", "As the Fermi level rises through the gap, the defect's charge seems to go from +2 to +1, then −1. (+2/+1) isn't settled, and came out 0.10 eV above the valence-band top and 4.85 eV below the conduction-band bottom. (+1/−1) isn't settled: at a charge of 0, the study in r²SCAN, with self-interaction taken out, traps its hole, and the hybrid binds it less than that study does, and by under 0.6 eV if at all, on a structure from that study. Whatever that state's energy, the charges +1 and −1 cross 0.87 eV above the valence-band top and 4.09 eV below the conduction-band bottom, so the acceptor level is at least that deep. The charge of +1 may not be stable at all, since the state at a charge of 0 may lie lower.", "Counting from the valence-band top, the study from r²SCAN's energies, in the same gap, has (+1/0) unsettled at 0.61 eV; (0/−1) at 0.89 eV. That study's energy at a charge of 0 isn't plain r²SCAN's, whose self-interaction tends to spread a carrier. The trapped hole's energy is taken from its orbital, as calculated in the same structure without that carrier.", "At a charge of −1, it has 6 O at 1.97 Å, where Nb had 6 O at 1.98 Å. At a charge of +1, it has 6 O at 1.83 to 2.02 Å, where Nb had 6 O at 1.98 Å, and lies 0.3 Å off the site, and two O have formed a bond of 1.54 Å. At a charge of +2, with one unpaired electron and 35% of the atoms' spin on one O, it has 6 O at 1.82 to 2.03 Å, where Nb had 6 O at 1.98 Å, and lies 0.3 Å off the site, and 2 O atoms have moved 0.6 to 0.8 Å off their sites, and two O have formed a bond of 1.49 Å.", "At a charge of +2, HSE06 leaves a force of 1.6 eV/Å, net of any in the perfect cell, on an atom, so that state might gain up to some tenths of an eV by relaxing. With self-interaction taken out, the study in r²SCAN traps a hole 0.89 eV from the valence-band top, at a charge of 0. Methods can differ by half an eV or more on such a carrier, even on one structure.", "Where Ti has a partly filled d or f shell, its levels are less sure, since its structures and spins come from semilocal functionals, and a hybrid too can misplace such a shell. That near the valence-band top, and at so high a charge, (+2/+1) may not lie in the gap at all, given the error of the correction for the cell's size.", "These further numbers aren't settled. A state at a charge of 0 isn't counted, since a carrier is bound less than in r²SCAN with its self-interaction taken out. If it is counted, then by HSE06's own states, at +2, +1, 0 and −1, the metastable (0/−1) lies 0.60 eV above the valence-band top."]}, "run_times": {"this_property": ["Our DFT code, r²SCAN single point (10 atoms, 4×4×4 k-mesh): 7 s on 4 vCPUs (AMD EPYC).", "Our DFT code, HSE06 single point with band energies (10 atoms, 4×4×4 k-mesh, bands at 4 k-points): 27 s on 16 vCPUs (AMD EPYC).", "Our DFT code, r²SCAN single point with band energies (10 atoms, 6×6×6 k-mesh, bands at 4 k-points): 10 s on 4 vCPUs (AMD EPYC).", "Our DFT code, r²SCAN DFPT Γ-point phonons, permittivity and Born charges with their ground state (10 atoms, 4×4×4 k-mesh, further k-points of its own for the field's response): 14 s on 16 vCPUs (AMD EPYC).", "pydefect, finite-size charge corrections, 24 runs: 2 to 3 s each on 4 vCPUs (AMD EPYC), summing to 51 s.", "Its runs, timed or not, include those on the perfect crystal, and the semilocal search for the defect's structures."]}}